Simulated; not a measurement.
{"formula": "WNi12Al3", "space_group": "P4/mmm", "property": "plasma frequency and Fermi velocity", "method": {"name": "r²SCAN", "program": "The DFT code and BoltzTraP2 26.3.1", "known_error": "In our tests on 28 metals, its plasma frequencies missed the measured ones by 13% in the median and were mostly too high, most of all in the magnets Fe and FeSn, at 1.7 and 2.6 times the measured."}, "notes": ["BoltzTraP2 interpolated the bands from 784 irreducible k-points. The sums over the Fermi surface are at 300 K, without spin–orbit coupling. The plasma frequency is Drude's, unscreened. All electrons are taken to have one mean free path λ, which isn't calculated. Correlations that make electrons heavier are left out.", "These are the figures of the magnetic order that is given, and can change much with that order."], "caution": "The crystal's structure or ground state is in some doubt; see the notes after the results.", "structure": {"cell": {"a": 3.552, "c": 14.101}, "sites": [["W", "1a", 0, 0, 0], ["Ni", "1c", 0.5, 0.5, 0], ["Ni", "1d", 0.5, 0.5, 0.5], ["Ni", "2h", 0.5, 0.5, 0.2509], ["Ni", "4i", 0, 0.5, 0.1254], ["Ni", "4i", 0, 0.5, 0.3769], ["Al", "1b", 0, 0, 0.5], ["Al", "2g", 0, 0, 0.2564]], "relaxed_in": "r²SCAN", "starting_structure": "a calculated one from the Alexandria database"}, "values": {"plasma_frequency_eV": 2.1, "rms_fermi_velocity_1e5_m_per_s": 2.33, "resistivity_times_mean_free_path_1e-16_ohm_m2": 33.5, "lowest_plasma_frequency_eV": 1.5, "highest_plasma_frequency_eV": 2.34, "resistivity_times_mean_free_path_along_best_axis_1e-16_ohm_m2": 26.9, "resistivity_times_mean_free_path_along_worst_axis_1e-16_ohm_m2": 65.8, "spin_polarisation_of_current_percent": 13}, "ground_state": {"method": "r²SCAN", "program": "dft", "energy_above_hull_meV_per_atom": 1, "magnetic_order": "ferromagnetic", "kind_of_order_is_decided_in_this_method": false}, "notes_on_the_results": {"notes": ["The plasma frequency is 2.34 eV in the ab plane and 1.50 along c, with a root mean square of 2.10.", "The resistivity times λ is 26.9 × 10⁻¹⁶ Ω m² in the ab plane and 65.8 along c, with a harmonic mean of 33.5.", "The mean plasma frequency is 1.57 eV for the majority spin and 1.39 eV for the minority spin, which add in squares. In these sums the two spins have 0.08 and 0.27 states per eV and atom, with root-mean-square velocities of 3.66 and 1.75 × 10⁵ m/s. With one relaxation time, the current's spin polarisation is 13%, in favour of the majority spin.", "The remaining notes are on the crystal's structure and ground state.", "The magnetic order is undecided, since the lowest states are too close to rank with confidence. DFT often gives a metal weak moments that the real one lacks, so this one's may not be real."]}, "run_times": {"this_property": ["r²SCAN single point with band energies, 12 runs (16 atoms, 1,352 k-points, spin-polarised): from 44 s to 88 s (both of those: bands at 160 k-points) on 16 vCPUs (AMD EPYC), summing to 12 min.", "BoltzTraP2, band interpolation and Boltzmann transport, 4 runs (16 atoms): from 6 s (27 bands, 56 irreducible k-points) to 14 s (28 bands, 784 irreducible k-points) on 4 vCPUs (AMD EPYC), summing to 34 s.", "Together these used 3.3 vCPU-hours."]}}